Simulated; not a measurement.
{"formula": "Na2Mn2TiSe6", "space_group": "C2/m", "property": "effective masses", "method": {"name": "r²SCAN without spin–orbit coupling or phonons, as the bare bands' conductivity masses, averaged over each edge's carriers at 300 K", "program": "The DFT code and BoltzTraP2 26.3.1", "known_error": "We have no test on magnets, whose masses depend strongly on the functional."}, "notes": ["A carrier's mass is the harmonic mean over directions.", "The distance to the next band is the least at one k-point, among the states within 0.1 eV of the edge.", "The masses are averaged over magnetic domains.", "The moments are held in their order, which a real crystal may have lost at 300 K. Another order, even of nearly the same energy, can halve or double a heavy mass.", "The remaining notes are on the crystal's structure and ground state.", "r²SCAN can choose the wrong magnetic order, or give one to a crystal that really has none."], "caution": "Some of these results are doubtful; see the notes after them.", "structure": {"cell": {"a": 6.664, "b": 10.858, "c": 7.424, "beta": 109.17}, "sites": [["Na", "4g", 0, 0.1691, 0], ["Mn", "4h", 0, 0.3314, 0.5], ["Ti", "2c", 0, 0, 0.5], ["Se", "4i", 0.2701, 0, 0.304], ["Se", "8j", 0.2206, 0.167, 0.711]], "relaxed_in": "r²SCAN", "starting_structure": "a calculated one from the Alexandria database"}, "values": {"electron_mass_mₑ": 1.9, "electron_masses_by_direction_mₑ": {"along b": 1.2, "at 16° from the normal to the bc plane": 1.9, "at 16° from c": 5.0}, "electron_density_of_states_mass_mₑ": 5.2, "effective_density_of_conduction_states_at_300_K_per_cm3": 3e+20, "distance_to_the_next_conduction_band_of_its_spin_eV": 0.16, "hole_mass_mₑ": 0.91, "hole_masses_by_direction_mₑ": {"along b": 0.6, "along a": 0.65, "normal to the ab plane": 12}, "hole_density_of_states_mass_mₑ": 3.1, "effective_density_of_valence_states_at_300_K_per_cm3": 1.4e+20, "distance_to_the_next_valence_band_of_its_spin_eV": 0.0}, "ground_state": {"method": "r²SCAN", "program": "dft", "energy_above_hull_meV_per_atom": 4, "magnetic_order": "antiferromagnetic"}, "notes_on_the_results": {"notes": ["The real crystal may be a metal, without these band edges.", "The magnetic cell is twice as large as the crystal's primitive cell. That folds the bands, so the next band can be the same one, brought from another wavevector.", "The interpolation failed our checks on a uniform k-mesh of 120 points, so these masses are from one of 315, with any finer points near the band edges.", "The remaining notes are on the crystal's structure and ground state.", "Without a U, the gap in r²SCAN of a compound with moments on an open d shell can be several times too narrow."]}, "run_times": {"this_property": ["r²SCAN single point with band energies, 14 runs (22 atoms, 90 k-points, spin-polarised): from 33 s (bands at 2 k-points) to 3.8 min (bands at 382 k-points) on 16 vCPUs, summing to 37 min.", "BoltzTraP2, band interpolation and Boltzmann transport (22 atoms, 14 bands, 569 irreducible k-points): 7 s on 4 vCPUs (AMD EPYC).", "BoltzTraP2, band interpolation and Boltzmann transport (22 atoms, 14 bands, 1,648 irreducible k-points): 20 s on 32 vCPUs (AMD EPYC).", "Together these used 9.9 vCPU-hours."]}}